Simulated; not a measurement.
{"formula": "RbCuCl3", "space_group": "C2/c", "property": "surface energy and band edges", "of": {"face": "(0 0 1)", "terminations": ["Cl, with Cu at 1.10 Å beneath it as cut", "Rb, with Cl at 0.16 Å beneath it as cut"]}, "method": {"name": "r²SCAN on a slab, with HSE06 for the band edges that are marked so", "program": "dft", "known_error": "Magnets with a gap are untested, and on ten faces of other crystals ionisation energies were on average 0.8 eV too low in r²SCAN and 0.4 eV off in HSE06, and up to 1.7 and 1.1 too low."}, "notes": ["The slab was started in the crystal's magnetic order, and no other was tried at the face.", "The moments are sizes, for each element's outermost atoms, however deep those lie. Each is within a sphere whose radius is about 0.4 of its atom's shortest bond, so a change in that bond at the face changes the value by that alone.", "The cut breaks 11.9 Rb–Cl (3.35 to 3.82 Å) and 7.2 Cu–Cl (2.34 to 2.83 Å) bonds per nm², for the two new faces together.", "The slab's two sides differ, so its energy and stress are their means, and any pair of numbers is in the order of the terminations.", "The slab's atoms weren't shaken in DFT, so any distortion that orders the orbitals at the face may have been missed. In our tests with a U on six faces whose ions have a choice of orbitals, shaking lowered two surface energies, by 12 and 23%.", "The slab is bare and stoichiometric. A learned potential (PET-OMat) chose its cut and starting positions, from which r²SCAN relaxed it, with its middle held. A reconstruction may have been missed.", "The remaining notes are on the crystal's structure and ground state.", "A measured crystal that otherwise matches it is reported with a distortion to a lower symmetry, which the calculated one lacks.", "A real form can lie above another if it is made at high pressure or temperature. DFT can also misrank two forms, as r²SCAN puts rutile above anatase, and hcp Co above bcc.", "r²SCAN can choose the wrong magnetic order, or give one to a crystal that really has none."], "caution": "The crystal's structure or ground state is in some doubt; see the notes after the results.", "values": {"mean_surface_energy_J_per_m2": 0.23, "ionisation_energy_eV": [7.54, 6.05], "electron_affinity_eV": [6.5, 5.01], "ionisation_energy_hse06_eV": [8.45, 7.03], "electron_affinity_hse06_eV": [5.69, 4.26], "mean_tensile_surface_stress_averaged_over_directions_N_per_m": 0.2, "outer_atoms_move_out_from_slab_middle_A": [{"Cl": 0.07}, {"Rb": -0.26}], "moment_within_spheres_of_topmost_atoms_μB": [{"Cu": 0.57}, {"Cu": 0.57}], "their_moment_within_spheres_in_the_crystal_μB": [{"Cu": 0.58}, {"Cu": 0.58}]}, "structure": {"cell": {"a": 12.109, "b": 6.925, "c": 12.366, "beta": 91.57}, "sites": [["Rb", "8f", 0.1667, 0.4758, 0.3729], ["Cu", "4a", 0, 0, 0], ["Cu", "4e", 0, 0.9505, 0.25], ["Cl", "8f", 0.0729, 0.1923, 0.1403], ["Cl", "8f", 0.0844, 0.2793, 0.6474], ["Cl", "8f", 0.1621, 0.0207, 0.9111]], "relaxed_in": "r²SCAN", "starting_structure": "a measured one from the Crystallography Open Database", "slab": {"atoms": 80, "thickness_A": 24.7, "surface_cell": {"a": 6.98, "b": 12.01, "gamma": 89.6}}}, "ground_state": {"method": "r²SCAN", "program": "dft", "energy_above_hull_meV_per_atom": 9, "magnetic_order": "antiferromagnetic"}, "notes_on_the_results": {"notes": ["Another cut of this face gives 0.23 J/m², as the mean of its two sides.", "The remaining notes are on the crystal's structure and ground state.", "The crystal's relaxation began in space group C2 with 20 atoms in the primitive cell, and ended within 0.03 Å of the higher symmetry of space group C2/c.", "The crystal lies 9 meV per atom above another structure of this formula, one from the Materials Project in space group I4/mcm.", "Without a U, the gap in r²SCAN of a compound with moments on an open d shell can be several times too narrow."]}, "run_times": {"this_property": ["The learned potential PET-OMat, first guess at the structure, which DFT may not use (40 atoms): 8 s on 4 vCPUs (AMD EPYC).", "The learned potential PET-OMat, screening and relaxations of candidate slabs, 5 runs: from 87 s (at most 96 atoms, 1 face) to 8.8 min (at most 200 atoms, 4 faces) on 16 vCPUs (AMD EPYC), summing to 23 min.", "r²SCAN relaxation in a fixed cell, 8 runs (spin-polarised, cell with vacuum): from 92 s (40 atoms, 6 k-points, 5 steps) to 5.3 min (80 atoms, 8 k-points, 5 steps) on 16 vCPUs (Intel Xeon), summing to 27 min.", "r²SCAN single point, 18 runs (spin-polarised): from 39 s (40 atoms, 6 k-points, cell with vacuum) to 7.9 min (120 atoms, 9 k-points, cell with vacuum) on 16 vCPUs (Intel Xeon), summing to 45 min.", "r²SCAN single point with band energies, 5 runs (spin-polarised): from 10 s (40 atoms, 8 k-points, bands at 1 k-point) to 27 min (120 atoms, 9 k-points, bands at 14 k-points, cell with vacuum) on 16 vCPUs, summing to 53 min.", "HSE06 single point with band energies (40 atoms, 6 k-points, bands at 4 k-points, spin-polarised): 3.2 min on 32 vCPUs (Intel Xeon).", "HSE06 single point, 4 runs (spin-polarised, cell with vacuum): from 1.8 min (40 atoms, 2 k-points) to 21 min (80 atoms, 4 k-points) on 16 vCPUs (Intel Xeon), summing to 41 min.", "Together these used 52 vCPU-hours.", "These runs were for 4 cuts of its faces together."]}}